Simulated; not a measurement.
{"formula": "Hf3Ni2Rh2As4", "space_group": "Pm", "property": "band gap", "method": {"name": "HSE06, without phonons or spin–orbit coupling", "program": "dft", "known_error": "In our tests HSE06 closed several narrow gaps, of up to 0.3 eV, and an optical one of 0.75 eV. A zero can also be false where the real crystal has a lower symmetry."}, "values": {"band_gap_eV": 0.0}, "structure": {"cell": {"a": 6.44, "b": 3.838, "c": 7.356, "beta": 90.11}, "sites": [["Hf", "1a", 0, 0, 0], ["Hf", "1a", 0.4781, 0, 0.8543], ["Hf", "1b", 0.5479, 0.5, 0.4873], ["Ni", "1a", 0.3971, 0, 0.2283], ["Ni", "1b", 0.656, 0.5, 0.1156], ["Rh", "1a", 0.8557, 0, 0.6134], ["Rh", "1b", 0.1896, 0.5, 0.7457], ["As", "1a", 0.2387, 0, 0.5255], ["As", "1a", 0.7683, 0, 0.2893], ["As", "1b", 0.2756, 0.5, 0.0853], ["As", "1b", 0.7807, 0.5, 0.8099]], "relaxed_in": "r²SCAN", "starting_structure": "a calculated one from the Open Quantum Materials Database"}, "ground_state": {"method": "r²SCAN", "program": "dft", "energy_above_hull_meV_per_atom": 54, "band_gap_eV": 0.0, "band_gap_with_spin_orbit_eV": 0.0, "magnetic_order": "none"}, "run_times": {"this_property": ["HSE06 single point with band energies (11 atoms, 105 k-points, bands at 9 k-points): 7.4 min on 16 vCPUs (AMD EPYC)."]}}